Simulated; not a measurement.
{"subject": "a clean grain boundary", "material": "Ta (bcc)", "boundary": "Σ37 (750)[001] symmetric tilt boundary", "method": "Plane-wave PAW DFT in our DFT code, at 0 K, without vibrations or spin–orbit coupling. The cell is a periodic bicrystal of 68 atoms, with two equivalent boundaries about 13 Å apart. r²SCAN relaxed its atoms (to 0.01 eV/Å, from a shaken start in place of the program's test for saddles) and its third vector, with the other two held at r²SCAN's bulk lattice. The boundary's energy is the bicrystal's excess over the perfect crystal, on the same k-points in the plane. The work of separation is the energy to part one boundary into two faces in the same repeat, so it has no plastic work and no larger reconstruction. The faces are as the cut leaves them, and may keep part of the boundary. r²SCAN relaxed the faces on a coarser mesh, and their energy is on the bicrystal's. The values in PBEsol and RPBE are single points on r²SCAN's structures, scaled evenly to each method's own bulk volume. The bicrystal's mesh has 78 k-points, a Gaussian smearing of 0.15 eV is extrapolated to none, and the smooth cutoff's middle is 450 eV in r²SCAN, 450 eV in PBEsol and 450 eV in RPBE. The search for lower electronic states was on for these energies.", "search": "Potentials only proposed the structures. 5,076 trials, many with annealing, varied the grains' slide and the boundary's number of atoms, in repeats of up to 2 coincidence cells. Most ran on the learned potential NEP89, and the learned potential PET-MAD ranked the best. The first two searches, which were independent, ended on the same energy. r²SCAN relaxed 4 candidates, and this is the lowest that ended soundly, or the simplest within 0.003 J/m² plus 0.7% of it. The cut is the weakest that the potential found among 52 flat and wavy ones.", "lab_check": "This sort missed its lab check, of clean boundaries in metals. The median of three of our higher-energy boundaries stood for a polycrystal. The energies were measured hot, and ours are at 0 K. Works of separation are unchecked.", "our_tests": "These are of samples from all our crystals. Of 62 boundaries searched again, about three times as long and from other seeds, 4 fell by 3 to 5% in energy and no other by over 1%. In 30, grains 1.7 times as thick changed the energy by 1.3% on average (at most 6.5%), and the excess volume by 0.03 Å (10% of its mean). Relaxing 13 again, with no symmetry and the program's own tolerances and test for saddles, left 12 within 0.5%, while one grain of the other transformed. On six, VASP's r²SCAN was within 3% of our DFT code's in the work of separation, and in the energy within 4%, or 0.003 J/m² for a twin of 0.02.", "geometry": {"relation": "The upper grain is the lower one turned by 180° about the boundary's normal.", "disorientation_deg": 18.9, "lower_grain's_directions": {"x": "[001]", "y": "[5-70]"}, "r²SCAN_lattice_constants_A": [3.305, 3.305, 3.305], "in_series": ["symmetric tilt about [001], at 71.1° (the tilt angle, which is 0° on (100))"]}, "boundary_energy_J_m2": {"r²SCAN": 1.115, "PBEsol": 1.141, "RPBE": 1.053}, "work_of_separation_J_m2": {"r²SCAN": 4.21, "PBEsol": 4.31, "RPBE": 3.58}, "agreement": "The methods agree on the sign of the boundary's energy, and span 8% of r²SCAN's value. The methods agree on the sign of the work of separation, and span 17% of r²SCAN's value.", "r²SCAN_plain_faces": {"about": "r²SCAN relaxed the perfect crystal's slab, 14 Å thick or more and in its smallest repeat, at the flat cut on this plane that the potential found weakest. Where the grains' planes differ, it's the mean of their two slabs. The work to those faces is the work of that cleaving less the boundary's energy.", "work_of_cleaving_the_perfect_crystal_J_m2": 5.35, "work_of_separation_to_those_faces_J_m2": 4.23}, "r²SCAN_form": {"about": "A bond joins atoms within 3.99 Å. An atom is disturbed if its nearest shells, of twelve or more atoms, lie, as a root mean square, over a tenth of the shortest bond from their places in either grain. A hole's radius is the distance from its middle to the nearest nucleus. Counts are for one boundary.", "excess_volume_A3_per_A2": 0.15, "repeat_in_coincidence_cells": 1, "repeat's_area_A2": 47.0, "the_boundary's_plane_is": "a glide plane", "disturbed_atoms_per_nm2": 29.8, "net_bonds_missing_per_nm2": 0.0, "bonds_cut_in_separation_per_nm2": 53.2, "shortest_distances_A": {"bicrystal": {"Ta–Ta": 2.61}, "bulk": {"Ta–Ta": 2.86}}, "roomiest_hole's_radius_A": {"bicrystal": 2.07, "bulk": 1.85}}, "r²SCAN_sites": {"about": "The 12 most disturbed of the boundary's unlike sites, and then the bulk's.", "columns": ["element", "height_over_the_boundary_A", "in_each_repeat", "bonds", "shortest_bond_A", "mean_bond_A", "voronoi_volume_A3", "bader_charge_e"], "rows": [["Ta", 0.57, 2, 14, 2.61, 3.11, 18.0, -0.13], ["Ta", 0.7, 2, 15, 2.79, 3.19, 19.8, 0.07], ["Ta", 1.65, 2, 13, 2.61, 3.02, 17.8, -0.08], ["Ta", 0.6, 2, 14, 2.75, 3.07, 18.2, -0.01], ["Ta", 2.78, 2, 13, 2.62, 3.01, 17.7, -0.07], ["Ta", 1.96, 2, 15, 2.79, 3.18, 19.5, 0.08], ["Ta", 1.75, 2, 14, 2.75, 3.07, 18.2, -0.01], ["Ta", 3.2, 2, 14, 2.8, 3.08, 18.7, 0.06], ["Ta", 3.83, 2, 14, 2.67, 3.07, 17.7, -0.04], ["Ta", 2.93, 2, 14, 2.76, 3.05, 18.0, 0.01], ["Ta", 4.4, 2, 14, 2.82, 3.07, 18.5, 0.04], ["Ta", 4.96, 2, 14, 2.7, 3.06, 17.7, -0.02], ["Ta", "bulk", null, 14, 2.86, 3.05, 18.0, 0.0]]}, "r²SCAN_other_forms": [{"repeat_in_coincidence_cells": 1, "boundary_energy_J_m2": 1.153, "excess_volume_A3_per_A2": 0.16}, {"repeat_in_coincidence_cells": 1, "boundary_energy_J_m2": 1.217, "excess_volume_A3_per_A2": 0.18}], "r²SCAN_structure": {"about": "The relaxed bicrystal, in Cartesian Å. One boundary lies at z = 13.21, and the other at about 0.", "cell": [[3.305, 0.0, 0.0], [1.652, 14.215, 0.0], [0.0, 0.0, 26.423]], "atoms": ["Ta 3.37 0.82 0.57", "Ta 1.71 3.20 0.60", "Ta 3.41 5.48 0.70", "Ta 2.25 7.88 1.65", "Ta 3.98 10.24 1.75", "Ta 2.28 12.50 1.96", "Ta 1.96 0.64 2.78", "Ta 3.56 2.99 2.93", "Ta 1.94 5.25 3.20", "Ta 3.76 7.57 3.83", "Ta 2.16 9.92 4.10", "Ta 3.80 12.19 4.40", "Ta 0.40 0.28 4.96", "Ta 2.02 2.62 5.28", "Ta 3.68 4.90 5.59", "Ta 2.06 7.20 6.04", "Ta 3.72 9.52 6.44", "Ta 2.07 11.80 6.77", "Ta 3.72 14.12 7.17", "Ta 0.45 2.21 7.62", "Ta 2.11 4.49 7.94", "Ta 3.73 6.83 8.25", "Ta 1.99 9.13 8.81", "Ta 3.62 11.40 9.12", "Ta 2.03 13.75 9.38", "Ta 2.19 1.85 10.01", "Ta 0.57 4.12 10.28", "Ta 2.17 6.47 10.44", "Ta 3.50 8.82 11.25", "Ta 1.81 11.09 11.46", "Ta 3.53 13.44 11.56", "Ta 0.72 1.63 12.51", "Ta 2.42 3.91 12.61", "Ta 0.76 6.29 12.64", "Ta 1.59 13.40 13.78", "Ta 3.24 11.01 13.81", "Ta 1.55 8.74 13.92", "Ta 2.70 6.33 14.86", "Ta 0.98 3.98 14.96", "Ta 2.67 1.71 15.17", "Ta 3.00 13.58 15.99", "Ta 1.40 11.23 16.15", "Ta 3.02 8.96 16.41", "Ta 1.20 6.64 17.04", "Ta 2.80 4.30 17.31", "Ta 1.16 2.03 17.61", "Ta 4.55 13.94 18.17", "Ta 2.93 11.60 18.49", "Ta 1.27 9.32 18.81", "Ta 2.90 7.01 19.25", "Ta 1.24 4.69 19.65", "Ta 2.89 2.42 19.98", "Ta 1.23 0.10 20.39", "Ta 4.51 12.00 20.83", "Ta 2.85 9.72 21.15", "Ta 1.23 7.39 21.47", "Ta 2.97 5.08 22.02", "Ta 1.34 2.81 22.33", "Ta 2.93 0.47 22.59", "Ta 2.77 12.36 23.22", "Ta 4.38 10.09 23.49", "Ta 2.79 7.74 23.65", "Ta 1.46 5.40 24.46", "Ta 3.15 3.13 24.68", "Ta 1.43 0.77 24.78", "Ta 4.24 12.59 25.72", "Ta 2.54 10.31 25.82", "Ta 4.19 7.92 25.85"]}, "run_times": ["search for the boundary's low forms, on the learned potential NEP89 (in LAMMPS) and the learned potential PET-MAD, 2 runs: 726 to 748 s each on 16 vCPUs (AMD EPYC).", "r²SCAN relaxation of the bulk, in our DFT code (1 atoms): 16 s on 16 vCPUs (AMD EPYC).", "r²SCAN relaxation of one form of the boundary, with single points of it and of the perfect crystal, in our DFT code, 4 runs (68 to 72 atoms): 375 to 701 s each on 16 vCPUs (AMD EPYC, Intel Xeon).", "r²SCAN single points of the bicrystal and the perfect crystal, in our DFT code, 3 runs (68 to 72 atoms): 1,191 to 5,214 s each on 16 vCPUs (AMD EPYC, Intel Xeon).", "search for the weakest cut, on the learned potential PET-MAD (68 atoms): 47 s on 16 vCPUs (AMD EPYC).", "r²SCAN relaxation and single point of the cleaved cell, in our DFT code, 2 runs (37 to 68 atoms): 530 to 2,671 s each on 16 vCPUs (AMD EPYC, Intel Xeon).", "PBEsol relaxation of the bulk, in our DFT code (1 atoms): 15 s on 16 vCPUs (AMD EPYC).", "PBEsol single points of the bicrystal and the perfect crystal, in our DFT code (68 atoms): 615 s on 16 vCPUs (Intel Xeon).", "PBEsol single point of the cleaved cell, in our DFT code (68 atoms): 1,826 s on 16 vCPUs (AMD EPYC).", "RPBE relaxation of the bulk, in our DFT code (1 atoms): 19 s on 16 vCPUs (AMD EPYC).", "RPBE single points of the bicrystal and the perfect crystal, in our DFT code (68 atoms): 644 s on 16 vCPUs (Intel Xeon).", "RPBE single point of the cleaved cell, in our DFT code (68 atoms): 1,502 s on 16 vCPUs (Intel Xeon).", "search for the perfect crystal's weakest flat cut, on the learned potential PET-MAD (37 atoms): 27 s on 8 vCPUs (AMD EPYC)."]}